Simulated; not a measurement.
{"formula": "In2O3", "space_group": "Pbcn", "property": "point defect", "of": {"defect": "O vacancy", "site": ["O", "4c", 0, 0.9573, 0.25]}, "method": {"name": "HSE06 supercell at one k-point, with the atoms held where r²SCAN left them after a search in PBEsol, and corrected for its size", "program": "VASP 6.6.1, with our DFT code for the band gap and the permittivities, and pydefect 0.10.1 for the correction", "known_error": "Seven anion vacancies' levels were 0.5 eV from measured ones on average."}, "notes": ["The remaining notes are on the crystal's structure and ground state.", "The gap of an oxide of Zn, Cd, In or tetravalent Sn in r²SCAN is often half the real one."], "caution": "Some of these results are doubtful; see the notes after them.", "structure": {"cell": {"a": 7.974, "b": 5.516, "c": 5.611}, "sites": [["In", "8d", 0.1146, 0.2475, 0.0288], ["O", "4c", 0, 0.9573, 0.25], ["O", "8d", 0.1508, 0.3903, 0.3955]], "relaxed_in": "r²SCAN", "starting_structure": "a calculated one from the Materials Project"}, "values": {"host_band_gap_eV": 2.48, "stable_charges": [2, 1, 0], "further_charges_may_be_stable": true, "transition_levels": [{"charges": "+2/+1", "above_valence_band_eV": 2.42, "below_conduction_band_eV": 0.06, "kind": "shallow donor"}, {"charges": "+1/0", "above_valence_band_eV": 2.46, "below_conduction_band_eV": 0.01, "kind": "shallow donor"}]}, "ground_state": {"method": "r²SCAN", "program": "our DFT code", "energy_above_hull_meV_per_atom": 39, "magnetic_order": "none"}, "notes_on_the_results": {"notes": ["Charges from +2 to 0 were calculated, in a supercell of 80 atoms whose images lie 11.0 Å apart. There, at one mean-value k-point, away from Γ, VASP relaxed six defect structures with PBEsol, and then, with r²SCAN, the best at each charge that the defect held. A relaxation stops, often at its first step in the second functional, once it is predicted to gain under 4 meV more in the first or 8 meV in the second, and that gain is counted. One that runs out of steps may have up to 50 meV left. The size correction (after Kumagai and Oba) uses a static permittivity of 12.1 to 15.0 by axis. Of two sites it is on the one that is lowest at a charge of +2, by 0.52 eV in PBEsol. Its other charges were started only there, and on another site its levels may differ.", "VASP then ran HSE06 on two of the defect's structures and on the perfect cell, with the atoms held. Those are the states that were stable in r²SCAN or might become so, and the hybrid hasn't tested any other charge. The valence-band top is the perfect cell's highest level, moved by r²SCAN's step from its k-point to the true top, and the gap of 2.5 eV is HSE06's by our DFT code.", "As the Fermi level rises through the gap, the defect's charge goes from +2 to +1, then 0. (+2/+1) is shallow: no deeper state of its electron was found, and a hydrogen-like model with a calculated band mass of 0.18 free-electron masses binds it by roughly 0.055 eV. (+1/0) is shallow: no deeper state of its electron was found, and a hydrogen-like model with a calculated band mass of 0.18 free-electron masses binds it by roughly 0.014 eV. No negative state was found to be stable in the gap.", "Counting from the valence-band top, the study from r²SCAN's energies, in the same gap, has (+2/+1) shallow, about 0.055 eV from the conduction-band bottom by a hydrogen-like model; (+1/0) shallow, about 0.014 eV from the conduction-band bottom by a hydrogen-like model.", "At a charge of +2, its 4 nearest In (at first 2.14 to 2.22 Å away) move about 0.2 Å outwards.", "No run was made at a negative charge, since the search stops where PBEsol shows no level of the defect's own for more electrons, so such a state isn't ruled out.", "A shallow level's depth isn't the hybrid's own, since the model takes its mass and permittivity from the study in r²SCAN. HSE06 often makes so wide a gap too narrow, by a few tenths of an eV or, in the widest, by over 2 eV, so levels may lie further from one edge or both than is given, and one just inside the true gap may be missed.", "The remaining notes are on the crystal's structure and ground state.", "The crystal lies 39 meV per atom above another structure of this formula, a measured one (COD 2310009) in space group Ia-3."]}, "run_times": {"this_property": ["Our DFT code, r²SCAN single point (20 atoms, 36 k-points): 10 s on 4 vCPUs (AMD EPYC).", "Our DFT code, HSE06 single point with band energies (20 atoms, 32 k-points, bands at 2 k-points): 2.6 min on 16 vCPUs (Intel Xeon).", "Our DFT code, r²SCAN single point with band energies (20 atoms, 90 k-points, bands at 4 k-points): 10 s on 4 vCPUs (AMD EPYC).", "Our DFT code, r²SCAN DFPT Γ-point phonons, permittivity and Born charges with their ground state (20 atoms, 72 k-points, further k-points of its own for the field's response): 2.3 min on 16 vCPUs (AMD EPYC).", "pydefect, finite-size charge corrections, 8 runs: 2 to 3 s each on 4 vCPUs, summing to 17 s.", "Its runs, timed or not, include those on the perfect crystal, and the semilocal search for the defect's structures."]}}